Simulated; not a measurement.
{"material": "MgRh on AlGaN₂(0001)", "family": "contacts to nitride semiconductors", "design": {"semiconductor": "AlGaN2", "face": "(0001)", "contact": "MgRh"}, "name": "MgRh on AlGaN₂(0001)", "semiconductor": "AlGaN2", "semiconductor_face": "(0001)", "contact": "MgRh", "contact_structure": "relaxed from COD 1539836", "contact_space_group": "Pm-3m", "spin": "none, so any magnetic order is left out", "terminating_element": null, "segregated_element": null, "method": "Periodic cells of alternating semiconductor and contact, each with two interfaces and its own orientation of the contact, which takes the strain. The learned potential PET-MAD chose each cell's endings and arrangement. Our DFT code then relaxed all but the semiconductor's middle in r²SCAN (PAW, 480 eV). A barrier joins r²SCAN's Fermi level to the bulk's HSE06 band edges through the electrostatic potential in that middle, with spin–orbit coupling in the valence edge. It is the named face's, and the interface energy is the mean of that face's and the opposite one's. The interface energy is against the bulk semiconductor and the strained contact, whose strain energy is the learned potential's, at the chemical potentials given, which are in the middle of any range that is left free, and against the pure element for any added atoms. That with no reservoir has each cell at the potentials that favour it least, of those that the two crystals allow with the difference between the two mixed elements held as given. A relaxation has settled once its forces are under 0.12 eV/Å and the next step promises under 0.03 eV, or once they are under 0.35 eV/Å and two steps have gained under 0.03 eV.", "check_against_measurements": {"summary": "This method failed its comparison with measurements on such contacts. Against published electron barriers of 13 contacts on GaN and AlN, it was 1.16 eV off (root mean square), though studies of n-type and p-type layers differ by more than that among themselves. Within one study, the difference between two contacts was 1.00 eV off, which is worse than the 0.42 eV of predicting none. AlGaN₂, BN, most compounds and interface energies are unchecked. That comparison came before the search was made to favour stoichiometric faces, and a rerun of most of its cases was still worse than predicting none. The calculated gaps of GaN and AlN are 3.15 and 5.61 eV, against a measured 3.43 (Liu et al., MRS Proceedings) and 6.02 (Physical Review B 82, 075208, 2010). So these values are this method's, and aren't known to be a real contact's.", "properties": {}}, "notes": ["across this face the ordered alloy is a stack of pure planes, and each face is tried with only three of its four endings, so which parent compound's layer the contact meets, and a surplus of up to a plane, needn't be a preference", "on this polar face the barrier is rough, as the potential's slope in the semiconductor's middle is followed in a straight line to the face", "every interface is clean and at 0 K; the search lets the outer 3 to 4 Å of each crystal mix, which for a reactive metal can take up most or all of the contact, as that may be only 11 Å thick", "the search is short and can miss the lowest arrangement, and the barriers have no image lowering or band bending", "the k-mesh is shifted to leave out the zone's centre, so states at a band's very edge aren't sampled; a negative barrier means that the Fermi level lies in the band, and its size is rough", "VASP supplied the band edges' small steps from the k-mesh to the true extrema, and the spin–orbit shift", "the two mixed elements' chemical potentials differ as the energies of formation of AlN and GaN do, or as nearly as the contact allows", "in choosing the cells, any more or less N than a stoichiometric face has was priced at whichever end of the semiconductor's range of chemical potentials favours it least", "AlGaN₂ is an ordered crystal, which stands for the alloy with equal parts", "the search could add or remove outer atoms, so the element that meets the contact needn't be the one that usually ends this face"], "electron_barrier_eV": 1.9, "hole_barrier_eV": 2.28, "hse06_band_gap_eV": 4.18, "interface_energy_J_per_m2": 1.68, "interface_energy_with_no_reservoir_J_per_m2": 2.15, "values_are": "means over the cells", "cells_without_a_result": 0, "barrier_standard_error_eV": 0.27, "barrier_standard_error_is": "from these cells' scatter", "chemical_potentials_against_the_elements_eV": {"Al": -2.6, "Ga": -0.65, "N": -0.65, "Mg": -0.47, "Rh": -0.47}, "cells": [{"contact_face": "(111)", "contact_strains_percent": [-4.8, -4.8], "area_angstrom2": 60.0, "formula": "Al28Ga35Mg28N63Rh21", "electron_barrier_eV": 2.17, "hole_barrier_eV": 2.02, "interface_energy_J_per_m2": 1.67, "rough_electron_barrier_at_the_opposite_face_eV": 2.18, "k_mesh": [4, 4, 1], "largest_force_eV_per_angstrom": 0.094, "relaxation_settled": true, "thickest_mixed_layer_angstrom": 0.0, "contact_atoms": 49, "contact_atoms_over_3.6_angstrom_from_the_semiconductors": 35, "structure_from_the_learned_potential": {"lattice_angstrom": [[-1.573, 8.172, 0.0], [-6.291, -5.448, 0.0], [-1.509, -5.259, 35.622]], "species": ["Rh", "Rh", "Rh", "Rh", "Mg", "Mg", "Mg", "Mg", "Rh", "Rh", "Mg", "Mg", "Mg", "Mg", "N", "N", "N", "N", "N", "N", "N", "Ga", "Ga", "Ga", "Ga", "Ga", "Ga", "Ga", "N", "N", "N", "N", "N", "N", "N", "Al", "Al", "Al", "Al", "Al", "Al", "Al", "N", "N", "N", "N", "N", "N", "N", "Ga", "Ga", "Ga", "Ga", "Ga", "Ga", "Ga", "N", "N", "N", "N", "N", "N", "N", "Al", "Al", "Al", "Al", "Al", "Al", "Al", "N", "N", "N", "N", "N", "N", "N", "Ga", "Ga", "Ga", "Ga", "Ga", "Ga", "Ga", "N", "N", "N", "N", "N", "N", "N", "Al", "Al", "Al", "Al", "Al", "Al", "Al", "N", "N", "N", "N", "N", "N", "N", "Ga", "Ga", "Ga", "Ga", "Ga", "Ga", "Ga", "Al", "N", "N", "N", "N", "N", "N", "N", "Al", "Al", "Al", "Al", "Al", "Al", "N", "Ga", "N", "N", "Ga", "N", "N", "N", "Ga", "Ga", "Ga", "Ga", "Ga", "N", "Mg", "Mg", "Mg", "Mg", "Rh", "Rh", "Rh", "Mg", "Mg", "Mg", "Mg", "Rh", "Rh", "Rh", "Rh", "Mg", "Mg", "Mg", "Mg", "Rh", "Rh", "Rh", "Rh", "Mg", "Mg", "Mg", "Mg", "Rh", "Rh", "Rh", "Rh", "Mg", "Mg", "Mg", "Mg"], "cartesian_positions_angstrom": [[-4.819, -2.948, -14.83], [-2.439, 3.943, -14.832], [-1.6, -0.164, -14.832], [-5.534, 1.205, -14.825], [-6.376, -1.001, -13.969], [-4.007, 5.749, -14.018], [-3.163, 1.648, -14.044], [-7.175, 2.904, -13.792], [-4.804, 3.302, -12.929], [-0.934, 2.243, -12.911], [-4.745, -2.833, -12.276], [-1.677, -0.091, -12.098], [-2.57, 4.1, -12.058], [-4.94, 0.826, -11.929], [-4.737, 2.695, -10.709], [-1.565, 2.788, -10.667], [-3.169, -0.006, -10.621], [-0.143, -0.008, -10.568], [-6.214, 0.042, -10.518], [-3.094, 5.401, -10.514], [-4.712, -2.734, -10.325], [-3.116, 1.832, -9.935], [-6.341, -3.646, -9.89], [-4.689, 4.499, -9.877], [-6.393, 1.882, -9.913], [-4.696, -0.914, -9.788], [-1.453, 4.595, -9.803], [-1.601, -1.002, -9.752], [-3.143, 1.822, -7.955], [-6.318, -3.636, -7.904], [-4.702, 4.516, -7.899], [-6.304, 1.839, -7.929], [-1.548, 4.542, -7.873], [-4.706, -0.893, -7.851], [-1.589, -0.925, -7.844], [-4.72, -2.738, -7.35], [-4.72, 2.718, -7.336], [-1.574, 2.72, -7.318], [-3.148, 0.016, -7.3], [-0.004, 0.01, -7.314], [-6.277, 0.024, -7.309], [-3.148, 5.421, -7.298], [-4.72, -2.728, -5.443], [-6.291, 0.008, -5.423], [-3.143, 0.01, -5.418], [-4.718, 2.716, -5.44], [0.0, 0.0, -5.426], [-1.579, 2.724, -5.429], [-3.147, 5.443, -5.415], [-6.291, -3.629, -4.762], [-1.571, 4.54, -4.756], [-4.718, -0.912, -4.765], [-6.29, 1.82, -4.755], [-1.572, -0.908, -4.757], [-3.148, 1.821, -4.752], [-4.725, 4.535, -4.763], [-6.291, -3.632, -2.798], [-1.573, 4.54, -2.798], [-4.718, -0.908, -2.798], [-6.291, 1.816, -2.798], [-1.573, -0.908, -2.798], [-3.145, 1.816, -2.798], [-4.718, 4.54, -2.798], [-4.718, -2.724, -2.226], [-6.291, 0.0, -2.226], [-3.145, 0.0, -2.226], [-4.718, 2.724, -2.226], [0.0, 0.0, -2.226], [-1.573, 2.724, -2.226], [-3.145, 5.448, -2.226], [-4.718, -2.724, -0.334], [-6.291, 0.0, -0.334], [-3.145, 0.0, -0.334], [-4.718, 2.724, -0.334], [0.0, 0.0, -0.334], [-1.573, 2.724, -0.334], [-3.145, 5.448, -0.334], [-6.291, -3.632, 0.334], [-1.573, 4.54, 0.334], [-4.718, -0.908, 0.334], [-6.291, 1.816, 0.334], [-1.573, -0.908, 0.334], [-3.145, 1.816, 0.334], [-4.718, 4.54, 0.334], [-6.291, -3.632, 2.3], [-1.573, 4.54, 2.3], [-4.718, -0.908, 2.3], [-6.291, 1.816, 2.3], [-1.573, -0.908, 2.3], [-3.145, 1.816, 2.3], [-4.718, 4.54, 2.3], [-4.718, -2.724, 2.872], [-6.291, 0.0, 2.872], [-3.145, 0.0, 2.872], [-4.718, 2.724, 2.872], [0.0, 0.0, 2.872], [-1.573, 2.724, 2.872], [-3.145, 5.448, 2.872], [-4.714, -2.723, 4.77], [-6.295, 0.005, 4.77], [-3.14, 0.005, 4.771], [-4.719, 2.724, 4.767], [-0.001, -0.008, 4.771], [-1.576, 2.72, 4.77], [-3.153, 5.452, 4.771], [-6.287, -3.637, 5.413], [-1.58, 4.54, 5.414], [-4.716, -0.9, 5.414], [-6.286, 1.823, 5.436], [-1.573, -0.907, 5.441], [-3.154, 1.819, 5.437], [-4.716, 4.533, 5.434], [-3.154, 0.013, 7.976], [-4.718, 4.528, 7.408], [-1.589, 4.528, 7.374], [-6.28, 1.822, 7.411], [-4.72, -0.886, 7.374], [-6.272, -3.641, 7.374], [-1.572, -0.908, 7.426], [-3.156, 1.822, 7.411], [-3.151, 5.434, 7.973], [-4.709, -2.699, 7.917], [-4.718, 2.725, 8.034], [-7.848, 2.726, 7.974], [-6.317, -0.005, 7.922], [-1.556, 2.704, 7.92], [-3.168, 5.416, 9.891], [-1.572, -0.909, 10.504], [-4.688, -2.606, 9.796], [-4.72, 2.727, 9.988], [-3.046, 1.846, 10.631], [-6.412, -0.033, 9.802], [0.04, -0.002, 9.894], [-1.49, 2.637, 9.801], [-4.798, 4.621, 10.63], [-6.13, -3.592, 10.53], [-1.625, 4.38, 10.54], [-4.837, -0.792, 10.538], [-6.315, 1.709, 10.633], [-3.166, 0.033, 9.897], [-1.881, 5.848, 12.718], [-0.96, 0.894, 12.714], [-3.415, -1.258, 12.712], [-4.725, 2.74, 12.578], [-2.255, 3.206, 13.035], [-4.786, -3.526, 13.034], [-5.529, 0.364, 13.039], [-6.292, -1.797, 14.207], [-5.399, -5.851, 14.359], [-2.374, -3.27, 14.354], [-3.225, 0.995, 14.355], [-1.553, 5.456, 15.228], [-0.789, 1.399, 15.216], [-3.944, -1.357, 15.216], [-4.713, 2.739, 15.289], [-2.342, 3.201, 16.153], [-5.504, 0.453, 16.142], [-1.569, -0.892, 16.099], [-4.729, -3.607, 16.132], [-2.358, -3.158, 17.064], [-5.504, -5.887, 17.068], [-3.139, 0.92, 17.056], [-6.286, -1.801, 17.062], [-0.79, 1.378, 17.996], [-3.925, -1.343, 17.998], [-1.572, 5.462, 18.001], [-4.71, 2.737, 18.008], [-2.357, 3.195, 18.938], [-5.499, 0.47, 18.925], [-1.565, -0.888, 18.918], [-4.72, -3.623, 18.894], [-5.505, -5.904, 19.856], [-2.366, -3.141, 19.845], [-6.292, -1.797, 19.832], [-3.127, 0.928, 19.82]]}, "structure_relaxed_in_r2scan": {"lattice_angstrom": [[-1.573, 8.172, 0.0], [-6.291, -5.448, 0.0], [-1.482, -5.249, 35.703]], "species": ["Rh", "Rh", "Rh", "Rh", "Mg", "Mg", "Mg", "Mg", "Rh", "Rh", "Mg", "Mg", "Mg", "Mg", "N", "N", "N", "N", "N", "N", "N", "Ga", "Ga", "Ga", "Ga", "Ga", "Ga", "Ga", "N", "N", "N", "N", "N", "N", "N", "Al", "Al", "Al", "Al", "Al", "Al", "Al", "N", "N", "N", "N", "N", "N", "N", "Ga", "Ga", "Ga", "Ga", "Ga", "Ga", "Ga", "N", "N", "N", "N", "N", "N", "N", "Al", "Al", "Al", "Al", "Al", "Al", "Al", "N", "N", "N", "N", "N", "N", "N", "Ga", "Ga", "Ga", "Ga", "Ga", "Ga", "Ga", "N", "N", "N", "N", "N", "N", "N", "Al", "Al", "Al", "Al", "Al", "Al", "Al", "N", "N", "N", "N", "N", "N", "N", "Ga", "Ga", "Ga", "Ga", "Ga", "Ga", "Ga", "Al", "N", "N", "N", "N", "N", "N", "N", "Al", "Al", "Al", "Al", "Al", "Al", "N", "Ga", "N", "N", "Ga", "N", "N", "N", "Ga", "Ga", "Ga", "Ga", "Ga", "N", "Mg", "Mg", "Mg", "Mg", "Rh", "Rh", "Rh", "Mg", "Mg", "Mg", "Mg", "Rh", "Rh", "Rh", "Rh", "Mg", "Mg", "Mg", "Mg", "Rh", "Rh", "Rh", "Rh", "Mg", "Mg", "Mg", "Mg", "Rh", "Rh", "Rh", "Rh", "Mg", "Mg", "Mg", "Mg"], "cartesian_positions_angstrom": [[-4.838, -2.945, -14.868], [-2.453, 3.941, -14.87], [-1.617, -0.158, -14.883], [-5.55, 1.228, -14.874], [-6.372, -0.993, -14.015], [-4.032, 5.753, -14.056], [-3.179, 1.641, -14.094], [-7.19, 2.939, -13.871], [-4.806, 3.301, -12.972], [-0.952, 2.26, -12.978], [-4.763, -2.841, -12.284], [-1.641, -0.059, -12.087], [-2.588, 4.092, -12.05], [-4.925, 0.832, -11.917], [-4.734, 2.697, -10.712], [-1.565, 2.787, -10.66], [-3.158, -0.004, -10.615], [-0.14, -0.01, -10.534], [-6.208, 0.047, -10.507], [-3.092, 5.394, -10.497], [-4.71, -2.737, -10.329], [-3.113, 1.832, -9.927], [-6.341, -3.642, -9.888], [-4.69, 4.496, -9.875], [-6.391, 1.882, -9.904], [-4.692, -0.917, -9.79], [-1.448, 4.593, -9.802], [-1.607, -1.006, -9.752], [-3.142, 1.822, -7.943], [-6.317, -3.634, -7.896], [-4.702, 4.515, -7.893], [-6.3, 1.839, -7.918], [-1.546, 4.541, -7.867], [-4.704, -0.895, -7.846], [-1.59, -0.927, -7.838], [-4.719, -2.737, -7.344], [-4.719, 2.718, -7.328], [-1.572, 2.721, -7.312], [-3.147, 0.014, -7.296], [-0.005, 0.01, -7.314], [-6.275, 0.022, -7.307], [-3.146, 5.421, -7.296], [-4.718, -2.729, -5.437], [-6.289, 0.007, -5.418], [-3.142, 0.009, -5.412], [-4.716, 2.716, -5.432], [0.001, -0.001, -5.422], [-1.577, 2.724, -5.422], [-3.145, 5.442, -5.412], [-6.29, -3.631, -4.762], [-1.569, 4.54, -4.756], [-4.716, -0.912, -4.764], [-6.29, 1.819, -4.755], [-1.571, -0.909, -4.758], [-3.146, 1.82, -4.75], [-4.723, 4.535, -4.762], [-6.291, -3.632, -2.798], [-1.573, 4.54, -2.798], [-4.718, -0.908, -2.798], [-6.291, 1.816, -2.798], [-1.573, -0.908, -2.798], [-3.145, 1.816, -2.798], [-4.718, 4.54, -2.798], [-4.718, -2.724, -2.226], [-6.291, 0.0, -2.226], [-3.145, 0.0, -2.226], [-4.718, 2.724, -2.226], [0.0, 0.0, -2.226], [-1.573, 2.724, -2.226], [-3.145, 5.448, -2.226], [-4.718, -2.724, -0.334], [-6.291, 0.0, -0.334], [-3.145, 0.0, -0.334], [-4.718, 2.724, -0.334], [0.0, 0.0, -0.334], [-1.573, 2.724, -0.334], [-3.145, 5.448, -0.334], [-6.291, -3.632, 0.334], [-1.573, 4.54, 0.334], [-4.718, -0.908, 0.334], [-6.291, 1.816, 0.334], [-1.573, -0.908, 0.334], [-3.145, 1.816, 0.334], [-4.718, 4.54, 0.334], [-6.291, -3.632, 2.3], [-1.573, 4.54, 2.3], [-4.718, -0.908, 2.3], [-6.291, 1.816, 2.3], [-1.573, -0.908, 2.3], [-3.145, 1.816, 2.3], [-4.718, 4.54, 2.3], [-4.718, -2.724, 2.872], [-6.291, 0.0, 2.872], [-3.145, 0.0, 2.872], [-4.718, 2.724, 2.872], [0.0, 0.0, 2.872], [-1.573, 2.724, 2.872], [-3.145, 5.448, 2.872], [-4.714, -2.724, 4.767], [-6.296, 0.004, 4.766], [-3.14, 0.004, 4.767], [-4.72, 2.723, 4.765], [-0.001, -0.009, 4.767], [-1.577, 2.718, 4.767], [-3.154, 5.45, 4.767], [-6.288, -3.64, 5.412], [-1.583, 4.538, 5.412], [-4.717, -0.901, 5.411], [-6.288, 1.821, 5.437], [-1.574, -0.909, 5.44], [-3.155, 1.816, 5.436], [-4.718, 4.532, 5.435], [-3.156, 0.008, 7.978], [-4.723, 4.527, 7.405], [-1.595, 4.526, 7.368], [-6.285, 1.819, 7.409], [-4.723, -0.888, 7.366], [-6.276, -3.646, 7.368], [-1.576, -0.91, 7.416], [-3.159, 1.82, 7.406], [-3.155, 5.435, 7.977], [-4.717, -2.7, 7.916], [-4.722, 2.722, 8.032], [-7.856, 2.722, 7.982], [-6.32, -0.01, 7.922], [-1.558, 2.702, 7.919], [-3.179, 5.411, 9.885], [-1.579, -0.915, 10.538], [-4.702, -2.602, 9.782], [-4.722, 2.722, 9.989], [-3.038, 1.844, 10.62], [-6.416, -0.045, 9.791], [0.037, -0.011, 9.892], [-1.486, 2.635, 9.788], [-4.817, 4.622, 10.611], [-6.132, -3.599, 10.541], [-1.635, 4.374, 10.54], [-4.836, -0.788, 10.545], [-6.319, 1.693, 10.624], [-3.166, 0.034, 9.886], [-1.88, 5.849, 12.706], [-0.98, 0.874, 12.696], [-3.424, -1.287, 12.704], [-4.72, 2.738, 12.562], [-2.255, 3.205, 13.018], [-4.797, -3.552, 13.012], [-5.519, 0.373, 13.019], [-6.287, -1.792, 14.179], [-5.398, -5.846, 14.37], [-2.367, -3.276, 14.372], [-3.231, 0.986, 14.369], [-1.551, 5.468, 15.246], [-0.792, 1.399, 15.212], [-3.936, -1.362, 15.242], [-4.713, 2.739, 15.297], [-2.343, 3.204, 16.157], [-5.498, 0.462, 16.155], [-1.565, -0.884, 16.131], [-4.727, -3.611, 16.144], [-2.352, -3.145, 17.086], [-5.504, -5.888, 17.095], [-3.139, 0.922, 17.085], [-6.278, -1.787, 17.067], [-0.787, 1.385, 18.005], [-3.922, -1.332, 18.035], [-1.567, 5.469, 18.035], [-4.707, 2.747, 18.014], [-2.351, 3.19, 18.938], [-5.494, 0.494, 18.964], [-1.558, -0.876, 18.967], [-4.724, -3.619, 18.894], [-5.497, -5.888, 19.884], [-2.358, -3.136, 19.859], [-6.281, -1.774, 19.839], [-3.124, 0.938, 19.854]]}}, {"contact_face": "(111)", "contact_strains_percent": [-4.8, -4.8], "area_angstrom2": 60.0, "formula": "Al28Ga35Mg30N63Rh22", "electron_barrier_eV": 1.64, "hole_barrier_eV": 2.55, "interface_energy_J_per_m2": 1.68, "rough_electron_barrier_at_the_opposite_face_eV": 1.96, "k_mesh": [4, 4, 1], "largest_force_eV_per_angstrom": 0.035, "relaxation_settled": true, "thickest_mixed_layer_angstrom": 0.0, "contact_atoms": 52, "contact_atoms_over_3.6_angstrom_from_the_semiconductors": 37, "structure_from_the_learned_potential": {"lattice_angstrom": [[-1.573, 8.172, 0.0], [-6.291, -5.448, 0.0], [1.85, 3.514, 36.495]], "species": ["Rh", "Rh", "Rh", "Rh", "Mg", "Mg", "Mg", "Mg", "Rh", "Rh", "Rh", "Rh", "Mg", "Mg", "Mg", "Mg", "Mg", "Mg", "N", "N", "N", "N", "N", "N", "N", "Ga", "Ga", "Ga", "Ga", "Ga", "Ga", "Ga", "N", "N", "N", "N", "N", "N", "N", "Al", "Al", "Al", "Al", "Al", "Al", "Al", "N", "N", "N", "N", "N", "N", "N", "Ga", "Ga", "Ga", "Ga", "Ga", "Ga", "Ga", "N", "N", "N", "N", "N", "N", "N", "Al", "Al", "Al", "Al", "Al", "Al", "Al", "N", "N", "N", "N", "N", "N", "N", "Ga", "Ga", "Ga", "Ga", "Ga", "Ga", "Ga", "N", "N", "N", "N", "N", "N", "N", "Al", "Al", "Al", "Al", "Al", "Al", "Al", "N", "N", "N", "N", "N", "N", "N", "Ga", "Ga", "Ga", "Ga", "Ga", "Ga", "Ga", "Al", "Al", "N", "N", "N", "N", "N", "N", "Al", "Al", "Al", "N", "Al", "Al", "N", "Ga", "N", "N", "Ga", "Ga", "N", "N", "Ga", "Ga", "N", "N", "Ga", "Ga", "Mg", "Mg", "Mg", "Mg", "Rh", "Rh", "Mg", "Mg", "Mg", "Mg", "Rh", "Rh", "Rh", "Rh", "Mg", "Mg", "Mg", "Mg", "Rh", "Rh", "Rh", "Rh", "Mg", "Mg", "Mg", "Mg", "Rh", "Rh", "Rh", "Rh", "Mg", "Mg", "Mg", "Mg"], "cartesian_positions_angstrom": [[-3.201, 5.428, -15.64], [-2.418, 1.287, -15.654], [-6.464, 2.664, -15.604], [-5.632, -1.408, -15.46], [-3.904, -3.324, -14.898], [-4.743, 1.032, -14.774], [-0.945, -0.507, -14.712], [-1.963, 3.509, -14.605], [-6.336, -3.543, -14.008], [-7.072, 0.304, -13.98], [-3.399, -0.952, -13.854], [-4.406, 3.066, -13.115], [-3.059, 5.534, -12.639], [-7.029, 2.598, -12.514], [-1.982, 1.213, -12.287], [-4.313, -2.9, -12.324], [-6.774, -1.588, -12.075], [-4.814, 0.669, -11.942], [-4.755, 2.674, -10.696], [-3.166, 0.089, -10.632], [-1.55, 2.732, -10.584], [-3.16, 5.447, -10.548], [-7.871, 2.721, -10.578], [-6.252, -0.065, -10.542], [-4.726, -2.721, -10.408], [-1.602, -0.898, -9.939], [-4.699, 4.484, -9.887], [-3.156, 1.893, -9.851], [-6.296, -3.661, -9.838], [-6.336, 1.793, -9.846], [-1.615, 4.567, -9.811], [-4.664, -0.93, -9.774], [-1.584, -0.902, -7.938], [-4.712, 4.516, -7.913], [-3.148, 1.832, -7.905], [-6.29, 1.811, -7.905], [-6.3, -3.639, -7.882], [-1.57, 4.545, -7.881], [-4.7, -0.902, -7.854], [-4.712, -2.741, -7.325], [-0.014, -0.006, -7.326], [-3.157, 5.457, -7.331], [-3.129, 0.01, -7.312], [-1.569, 2.726, -7.307], [-4.721, 2.724, -7.305], [-6.284, -0.0, -7.303], [-4.717, -2.728, -5.433], [-6.292, 0.001, -5.422], [-3.14, 0.007, -5.427], [-4.721, 2.722, -5.424], [-0.002, -0.005, -5.435], [-1.575, 2.726, -5.424], [-3.15, 5.452, -5.438], [-6.29, -3.634, -4.76], [-1.577, 4.544, -4.758], [-4.715, -0.91, -4.761], [-6.294, 1.817, -4.754], [-1.573, -0.908, -4.756], [-3.146, 1.818, -4.752], [-4.718, 4.541, -4.757], [-6.291, -3.632, -2.798], [-1.573, 4.54, -2.798], [-4.718, -0.908, -2.798], [-6.291, 1.816, -2.798], [-1.573, -0.908, -2.798], [-3.145, 1.816, -2.798], [-4.718, 4.54, -2.798], [-4.718, -2.724, -2.226], [-6.291, 0.0, -2.226], [-3.145, 0.0, -2.226], [-4.718, 2.724, -2.226], [0.0, 0.0, -2.226], [-1.573, 2.724, -2.226], [-3.145, 5.448, -2.226], [-4.718, -2.724, -0.334], [-6.291, 0.0, -0.334], [-3.145, 0.0, -0.334], [-4.718, 2.724, -0.334], [0.0, 0.0, -0.334], [-1.573, 2.724, -0.334], [-3.145, 5.448, -0.334], [-6.291, -3.632, 0.334], [-1.573, 4.54, 0.334], [-4.718, -0.908, 0.334], [-6.291, 1.816, 0.334], [-1.573, -0.908, 0.334], [-3.145, 1.816, 0.334], [-4.718, 4.54, 0.334], [-6.291, -3.632, 2.3], [-1.573, 4.54, 2.3], [-4.718, -0.908, 2.3], [-6.291, 1.816, 2.3], [-1.573, -0.908, 2.3], [-3.145, 1.816, 2.3], [-4.718, 4.54, 2.3], [-4.718, -2.724, 2.872], [-6.291, 0.0, 2.872], [-3.145, 0.0, 2.872], [-4.718, 2.724, 2.872], [0.0, 0.0, 2.872], [-1.573, 2.724, 2.872], [-3.145, 5.448, 2.872], [-4.715, -2.729, 4.77], [-6.302, 0.005, 4.784], [-3.138, 0.001, 4.766], [-4.726, 2.719, 4.77], [0.001, -0.006, 4.768], [-1.579, 2.734, 4.783], [-3.142, 5.452, 4.782], [-6.293, -3.641, 5.403], [-1.578, 4.547, 5.441], [-4.718, -0.904, 5.396], [-6.294, 1.823, 5.445], [-1.568, -0.901, 5.432], [-3.156, 1.814, 5.416], [-4.711, 4.532, 5.415], [-3.198, 5.494, 7.968], [-4.693, 2.718, 7.993], [-4.706, 4.527, 7.389], [-6.293, -3.648, 7.361], [-4.724, -0.905, 7.346], [-1.562, -0.892, 7.409], [-3.154, 1.802, 7.382], [-1.585, 4.55, 7.495], [-4.723, -2.723, 7.871], [-1.575, 2.67, 7.908], [-3.162, -0.014, 7.946], [-6.284, 1.827, 7.439], [-6.247, 0.01, 7.957], [0.006, 0.018, 8.016], [-4.699, -2.718, 9.712], [-3.028, 1.679, 10.627], [-1.574, 2.678, 9.818], [-3.192, -0.052, 9.817], [-1.637, 4.518, 10.07], [-6.271, 1.803, 10.587], [-6.267, -5.375, 9.943], [-6.275, -0.032, 9.905], [-6.229, -3.454, 10.606], [-4.674, -1.022, 10.657], [-4.65, 2.688, 9.929], [-3.216, 5.51, 9.955], [-4.833, 4.514, 10.531], [-1.597, -0.762, 10.688], [-6.623, -0.177, 12.63], [-4.45, 2.065, 12.794], [-7.545, 3.098, 12.682], [-4.232, 5.937, 12.82], [-5.213, -2.492, 12.912], [-2.334, 0.313, 13.042], [-1.456, 2.62, 13.927], [-4.476, -0.285, 14.424], [-5.392, 3.977, 14.53], [-2.169, 6.657, 14.522], [-6.898, -0.705, 15.194], [-3.721, 2.098, 15.254], [-6.204, -4.613, 15.246], [-2.937, -1.998, 15.375], [-2.19, 0.301, 16.192], [-5.339, -2.434, 16.243], [-2.946, 4.347, 16.23], [-6.123, 1.646, 16.155], [-1.405, 2.55, 17.114], [-4.545, -0.156, 17.121], [-2.177, 6.64, 17.139], [-5.327, 3.908, 17.143], [-2.981, -1.99, 18.109], [-6.108, -4.702, 18.059], [-3.762, 2.104, 18.097], [-6.895, -0.629, 18.054], [-2.165, 0.284, 18.947], [-5.343, -2.442, 19.011], [-2.956, 4.375, 18.988], [-6.131, 1.646, 19.007], [-5.301, 3.897, 19.871], [-2.193, 6.634, 19.89], [-4.526, -0.135, 19.84], [-1.441, 2.545, 19.912]]}, "structure_relaxed_in_r2scan": {"lattice_angstrom": [[-1.573, 8.172, 0.0], [-6.291, -5.448, 0.0], [1.881, 3.512, 36.54]], "species": ["Rh", "Rh", "Rh", "Rh", "Mg", "Mg", "Mg", "Mg", "Rh", "Rh", "Rh", "Rh", "Mg", "Mg", "Mg", "Mg", "Mg", "Mg", "N", "N", "N", "N", "N", "N", "N", "Ga", "Ga", "Ga", "Ga", "Ga", "Ga", "Ga", "N", "N", "N", "N", "N", "N", "N", "Al", "Al", "Al", "Al", "Al", "Al", "Al", "N", "N", "N", "N", "N", "N", "N", "Ga", "Ga", "Ga", "Ga", "Ga", "Ga", "Ga", "N", "N", "N", "N", "N", "N", "N", "Al", "Al", "Al", "Al", "Al", "Al", "Al", "N", "N", "N", "N", "N", "N", "N", "Ga", "Ga", "Ga", "Ga", "Ga", "Ga", "Ga", "N", "N", "N", "N", "N", "N", "N", "Al", "Al", "Al", "Al", "Al", "Al", "Al", "N", "N", "N", "N", "N", "N", "N", "Ga", "Ga", "Ga", "Ga", "Ga", "Ga", "Ga", "Al", "Al", "N", "N", "N", "N", "N", "N", "Al", "Al", "Al", "N", "Al", "Al", "N", "Ga", "N", "N", "Ga", "Ga", "N", "N", "Ga", "Ga", "N", "N", "Ga", "Ga", "Mg", "Mg", "Mg", "Mg", "Rh", "Rh", "Mg", "Mg", "Mg", "Mg", "Rh", "Rh", "Rh", "Rh", "Mg", "Mg", "Mg", "Mg", "Rh", "Rh", "Rh", "Rh", "Mg", "Mg", "Mg", "Mg", "Rh", "Rh", "Rh", "Rh", "Mg", "Mg", "Mg", "Mg"], "cartesian_positions_angstrom": [[-3.21, 5.435, -15.638], [-2.426, 1.309, -15.583], [-6.481, 2.682, -15.576], [-5.647, -1.398, -15.515], [-3.933, -3.277, -14.929], [-4.767, 0.99, -14.798], [-0.961, -0.516, -14.709], [-1.928, 3.543, -14.627], [-6.326, -3.568, -13.981], [-7.077, 0.342, -13.952], [-3.399, -0.95, -13.844], [-4.471, 3.074, -13.236], [-3.075, 5.504, -12.665], [-7.09, 2.597, -12.496], [-2.048, 1.302, -12.355], [-4.312, -2.905, -12.341], [-6.754, -1.578, -12.086], [-4.819, 0.715, -11.922], [-4.753, 2.663, -10.634], [-3.168, 0.099, -10.609], [-1.549, 2.737, -10.584], [-3.165, 5.445, -10.555], [-7.86, 2.716, -10.544], [-6.248, -0.062, -10.527], [-4.721, -2.72, -10.409], [-1.604, -0.896, -9.957], [-4.701, 4.481, -9.888], [-3.145, 1.892, -9.838], [-6.298, -3.658, -9.848], [-6.332, 1.794, -9.827], [-1.618, 4.57, -9.824], [-4.659, -0.929, -9.779], [-1.586, -0.904, -7.932], [-4.712, 4.517, -7.901], [-3.144, 1.832, -7.885], [-6.29, 1.809, -7.879], [-6.3, -3.637, -7.876], [-1.572, 4.545, -7.88], [-4.7, -0.903, -7.845], [-4.712, -2.74, -7.327], [-0.017, -0.006, -7.33], [-3.157, 5.458, -7.334], [-3.128, 0.008, -7.313], [-1.567, 2.728, -7.307], [-4.72, 2.724, -7.304], [-6.286, -0.003, -7.304], [-4.715, -2.729, -5.426], [-6.29, -0.002, -5.415], [-3.139, 0.005, -5.419], [-4.719, 2.721, -5.414], [-0.002, -0.005, -5.429], [-1.572, 2.726, -5.416], [-3.148, 5.451, -5.432], [-6.289, -3.635, -4.765], [-1.577, 4.543, -4.761], [-4.714, -0.911, -4.765], [-6.294, 1.815, -4.759], [-1.572, -0.909, -4.76], [-3.144, 1.817, -4.756], [-4.717, 4.54, -4.762], [-6.291, -3.632, -2.798], [-1.573, 4.54, -2.798], [-4.718, -0.908, -2.798], [-6.291, 1.816, -2.798], [-1.573, -0.908, -2.798], [-3.145, 1.816, -2.798], [-4.718, 4.54, -2.798], [-4.718, -2.724, -2.226], [-6.291, 0.0, -2.226], [-3.145, 0.0, -2.226], [-4.718, 2.724, -2.226], [0.0, 0.0, -2.226], [-1.573, 2.724, -2.226], [-3.145, 5.448, -2.226], [-4.718, -2.724, -0.334], [-6.291, 0.0, -0.334], [-3.145, 0.0, -0.334], [-4.718, 2.724, -0.334], [0.0, 0.0, -0.334], [-1.573, 2.724, -0.334], [-3.145, 5.448, -0.334], [-6.291, -3.632, 0.334], [-1.573, 4.54, 0.334], [-4.718, -0.908, 0.334], [-6.291, 1.816, 0.334], [-1.573, -0.908, 0.334], [-3.145, 1.816, 0.334], [-4.718, 4.54, 0.334], [-6.291, -3.632, 2.3], [-1.573, 4.54, 2.3], [-4.718, -0.908, 2.3], [-6.291, 1.816, 2.3], [-1.573, -0.908, 2.3], [-3.145, 1.816, 2.3], [-4.718, 4.54, 2.3], [-4.718, -2.724, 2.872], [-6.291, 0.0, 2.872], [-3.145, 0.0, 2.872], [-4.718, 2.724, 2.872], [0.0, 0.0, 2.872], [-1.573, 2.724, 2.872], [-3.145, 5.448, 2.872], [-4.715, -2.733, 4.764], [-6.304, 0.006, 4.772], [-3.137, -0.002, 4.761], [-4.724, 2.715, 4.764], [0.003, -0.011, 4.762], [-1.58, 2.732, 4.773], [-3.142, 5.447, 4.772], [-6.298, -3.645, 5.407], [-1.578, 4.544, 5.45], [-4.722, -0.904, 5.396], [-6.291, 1.82, 5.454], [-1.566, -0.908, 5.438], [-3.154, 1.812, 5.427], [-4.708, 4.526, 5.423], [-3.191, 5.482, 7.993], [-4.697, 2.715, 8.025], [-4.703, 4.522, 7.383], [-6.304, -3.652, 7.352], [-4.73, -0.907, 7.335], [-1.562, -0.901, 7.404], [-3.159, 1.8, 7.382], [-1.587, 4.545, 7.464], [-4.727, -2.73, 7.862], [-1.58, 2.674, 7.931], [-3.164, -0.021, 7.951], [-6.282, 1.822, 7.434], [-6.258, 0.003, 7.973], [0.006, 0.013, 8.028], [-4.709, -2.73, 9.682], [-3.027, 1.66, 10.65], [-1.579, 2.673, 9.826], [-3.2, -0.065, 9.803], [-1.632, 4.506, 10.163], [-6.278, 1.801, 10.63], [-6.267, -5.383, 9.936], [-6.279, -0.034, 9.902], [-6.225, -3.459, 10.615], [-4.679, -1.04, 10.641], [-4.651, 2.697, 9.955], [-3.203, 5.506, 9.962], [-4.842, 4.537, 10.55], [-1.596, -0.748, 10.697], [-6.57, -0.187, 12.642], [-4.464, 2.12, 12.786], [-7.56, 3.112, 12.701], [-4.248, 6.048, 12.835], [-5.199, -2.503, 12.854], [-2.328, 0.418, 13.009], [-1.41, 2.64, 14.016], [-4.435, -0.257, 14.453], [-5.366, 4.03, 14.569], [-2.156, 6.692, 14.565], [-6.875, -0.644, 15.234], [-3.728, 2.134, 15.272], [-6.157, -4.596, 15.296], [-2.907, -1.966, 15.436], [-2.169, 0.344, 16.221], [-5.316, -2.396, 16.281], [-2.926, 4.369, 16.289], [-6.109, 1.682, 16.238], [-1.373, 2.575, 17.148], [-4.524, -0.13, 17.17], [-2.176, 6.666, 17.196], [-5.31, 3.949, 17.197], [-2.959, -1.963, 18.171], [-6.089, -4.683, 18.109], [-3.747, 2.131, 18.137], [-6.881, -0.595, 18.119], [-2.151, 0.311, 18.986], [-5.322, -2.417, 19.046], [-2.941, 4.389, 19.029], [-6.116, 1.674, 19.052], [-5.288, 3.92, 19.917], [-2.177, 6.641, 19.958], [-4.522, -0.123, 19.884], [-1.408, 2.572, 19.952]]}}], "notes_on_the_results": {"notes": ["the search could add or remove atoms at the chemical potentials given, as if from a reservoir, and the interface energy includes what that gained; had the two crystals been their only source, with pure elements left over or the alloy's proportions shifted, the same cells would give 2.15 J/m², or less if those elements reacted in turn"]}, "run_times": ["structure search with the learned potential PET-MAD, 2 runs (175 to 178 atoms): 553 to 735 s each on 16 vCPUs (AMD EPYC, Intel Xeon).", "r²SCAN relaxation in our DFT code, 2 runs (175 to 178 atoms): 190 to 246 s each on 16 vCPUs (AMD EPYC).", "r²SCAN single point in our DFT code (175 atoms): 1,070 s on 16 vCPUs (AMD EPYC).", "r²SCAN single point in our DFT code (178 atoms): 248 s on 16 vCPUs (AMD EPYC)."]}